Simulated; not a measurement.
{"formula": "C4H7N9", "space_group": "P2_1/c", "property": "effective masses", "method": {"name": "r²SCAN+rVV10 without spin–orbit coupling or phonons, as the bare bands' conductivity masses, averaged over each edge's carriers at 300 K", "program": "The DFT code and BoltzTraP2 26.3.1"}, "notes": ["A carrier's mass is the harmonic mean over directions.", "The distance to the next band is the least at one k-point, among the states within 0.1 eV of the edge.", "A density-of-states mass gives the effective density of states at 300 K, and can lie under the conductivity mass where a band isn't parabolic.", "Values are capped at 50 mₑ. A heavier mass is only rough, and the interpolation's noise can make it far too light.", "Coordinates of k are in the reciprocal axes of the conventional cell.", "The remaining notes are on the crystal's structure and ground state.", "In a crystal of molecules, the gap in r²SCAN+rVV10 was typically 35 to 45% narrower than by G₀W₀ in our tests."], "structure": {"cell": {"a": 10.015, "b": 11.226, "c": 6.576, "beta": 91.1}, "sites": [["C", "4e", 0.008, 0.119, 0.2595], ["C", "4e", 0.2548, 0.1727, 0.8616], ["C", "4e", 0.3054, 0.5716, 0.9278], ["C", "4e", 0.4857, 0.1877, 0.9787], ["H", "4e", -0.0112, 0.0801, 0.4076], ["H", "4e", 0.0565, 0.0544, 0.1624], ["H", "4e", 0.0848, 0.6496, 0.311], ["H", "4e", 0.2185, 0.5857, 0.8291], ["H", "4e", 0.2744, 0.5402, 0.0767], ["H", "4e", 0.3734, 0.5069, 0.863], ["H", "4e", 0.3797, 0.0345, 0.9308], ["N", "4e", 0.0518, 0.1688, 0.7623], ["N", "4e", 0.0941, 0.2214, 0.2868], ["N", "4e", 0.1532, 0.099, 0.8084], ["N", "4e", 0.2213, 0.2126, 0.35], ["N", "4e", 0.3135, 0.7128, 0.4156], ["N", "4e", 0.3748, 0.1263, 0.9212], ["N", "4e", 0.373, 0.6851, 0.9495], ["N", "4e", 0.4019, 0.6296, 0.46], ["N", "4e", 0.5009, 0.1944, 0.4826]], "relaxed_in": "r²SCAN+rVV10", "starting_structure": "a measured one from the Crystallography Open Database"}, "values": {"electron_mass_mₑ": 7.2, "electron_masses_by_direction_mₑ": {"at 6° from a": 5.3, "along b": 7.4, "at 6° from the normal to the ab plane": 10}, "electron_density_of_states_mass_mₑ": 9.1, "effective_density_of_conduction_states_at_300_K_per_cm3": 6.9e+20, "conduction_bottom_at": "zone-boundary point k = (0.5, 0.5, 0)", "distance_to_the_next_conduction_band_eV": 0.0, "hole_mass_mₑ": 32, "hole_masses_by_direction_mₑ": {"along b": 14, "at 13° from [101]": "over 50", "at 11° from [10−1]": "over 50"}, "hole_density_of_states_mass_mₑ": 21, "effective_density_of_valence_states_at_300_K_per_cm3": 2.4e+21, "valence_top_at": "zone-boundary point k = (0.5, 0.5, 0)", "distance_to_the_next_valence_band_eV": 0.0}, "ground_state": {"method": "r²SCAN+rVV10", "program": "dft", "energy_above_hull_meV_per_atom": 287, "magnetic_order": "none"}, "notes_on_the_results": {"notes": ["Two bands meet at the conduction bottom, to within 5 meV.", "Holes, whose edge lies at the zone-boundary point k = (0.5, 0.5, 0): 14.5 mₑ along b, 62 at 13° from [101] and 110 at 11° from [10−1], with a harmonic mean of 31.7. Their density-of-states mass, with all bands and valleys, is 20.8 mₑ. Two bands meet at the edge, to within 5 meV.", "The remaining notes are on the crystal's structure and ground state.", "Its volume ends 6% smaller than in the measured structure from which it began. The calculation leaves out thermal and zero-point expansion."], "on_the_method": {"known_error": "We have no test on crystals of molecules or on bands as narrow as its electrons' and holes', whose masses depend strongly on the functional, and whose real carriers often hop as small polarons."}}, "run_times": {"this_property": ["r²SCAN+rVV10 single point with band energies, 7 runs (80 atoms, 12 k-points): from 12 s (bands at 2 k-points) to 2.3 min (bands at 320 k-points) on 16 vCPUs (Intel Xeon), summing to 5.9 min.", "BoltzTraP2, band interpolation and Boltzmann transport (80 atoms, 12 bands, 458 irreducible k-points): 14 s on 4 vCPUs (Intel Xeon).", "Together these used 95 vCPU-minutes."]}}